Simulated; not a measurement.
{"formula": "Ca2Zn2In3", "space_group": "Cmcm", "property": "Bader charges", "method": {"name": "r²SCAN, with Bader's analysis of the density", "program": "our DFT code", "known_error": "In our tests on over 100 crystals, our DFT code's and VASP's mean charges of an element differed by 0.01 e in the median, and by about 0.3 e at most, in perchlorates, where our DFT code's match a calculation with all the electrons."}, "notes": ["Sites are numbered by element in the order of the structure's list, and are given only where an element's atoms differ by 0.05 e or more.", "A Bader charge is not an oxidation state: in a salt it's usually smaller, and in an alloy it also counts how the atoms share the space.", "Our own script averages the atoms' charges, and gives any maximum of the density on a bond between two like atoms of a non-metal or metalloid to those atoms.", "Electrons between the atoms, as in an electride, count as an atom's unless the density has a maximum there."], "values": {"mean_charges_e": {"Ca": 1.38, "Zn": -0.29, "In": -0.72}, "charges_of_unlike_sites_e": {"In1": -0.51, "In2": -0.83}, "mean_basin_volumes_Å3": {"Ca": 15.7, "Zn": 21.5, "In": 32.9}}, "structure": {"cell": {"a": 4.563, "b": 20.145, "c": 7.525}, "sites": [["Ca", "4c", 0, 0.0529, 0.25], ["Ca", "4c", 0, 0.8374, 0.25], ["Zn", "8f", 0, 0.313, 0.5693], ["In", "4c", 0, 0.2244, 0.25], ["In", "8f", 0, 0.4353, 0.0658]], "relaxed_in": "r²SCAN", "starting_structure": "a calculated one from the Alexandria database"}, "ground_state": {"method": "r²SCAN", "program": "our DFT code", "energy_above_hull_meV_per_atom": 115, "magnetic_order": "none"}, "run_times": {"this_property": ["Our DFT code, r²SCAN single point with Bader charges (14 atoms, 288 k-points): 10 s on 16 vCPUs (AMD EPYC)."]}}